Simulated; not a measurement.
{"series": "Core levels after adsorption of HfI4 on metals with adsorbed O", "what_changes": "the metal, with its usual cover of O", "about": "These values are gathered from the members' own records, and the series may have further members that aren't given here. A pair of members is compared in the methods that have both. The methods disagree on it if two put it in opposite orders, each by more than any stated margin, and it's otherwise too close to tell if one is within that margin. Signs are counted likewise. A percentage is null where the mean size is within the margin. Agreement between methods doesn't show that they're right.", "quantities": [{"quantity": "Hf 4f7/2 binding energy from the Fermi level, in eV", "methods_and_checks": ["Plane-wave PAW DFT in VASP 6.6.1, as the difference of total energies with and without a core hole, corrected on a surface for the hole's periodic images. Each functional takes the same structure, which r²SCAN+rVV10 in our DFT code relaxed, mostly from a learned potential's proposal. Each element's binding energies are tied to one measured line, so the functionals' agreement on their size shows little, and it's their changes between members that test them. The runs have a frozen core, and on our test molecules r²SCAN's 2p shifts of Al, Si, P and S were on average 6 to 7% larger than all-electron PySCF's, by up to 0.6 eV, and some metals' were off by as large a share or more. A small shift whose initial- and final-state parts nearly cancel can be off by a larger one. A member with unlike atoms of an element gives the sort that its note names. Unless the quantity names an element, that atom can be of another element from one member to the next, as the one that binds comes first. Outside metals each face has its own zero, its vacuum level, so a change of binding energy between faces includes that of their potentials, and spectra wouldn't show it as it stands. Members can differ in their site and coverage, and their own records have the known errors."], "members": [{"member": "Mo(110), with half a layer of O in threefold hollows (2×1)", "note": "4f7/2 of Hf in HfI4, bonded to 4 I, and to 2 O of the surface; its sort is unchecked against measurements", "r²SCAN": 16.13, "RPBE": 15.95, "PBEsol": 15.87}, {"member": "Ru(0001), with a quarter layer of O in hcp hollows (2×2)", "note": "4f7/2 of Hf in HfI4, bonded to 4 I, and to O and 2 Ru of the surface; its own record has a doubt; its sort is unchecked against measurements", "r²SCAN": 15.59, "RPBE": 15.42, "PBEsol": 15.35}, {"member": "Ir(111), with a quarter layer of O in fcc hollows (2×2)", "note": "4f7/2 of Hf in HfI4, bonded to 4 I, and to O and 2 Ir of the surface; its own record has a doubt; its sort is unchecked against measurements", "r²SCAN": 15.12, "RPBE": 14.99, "PBEsol": 14.93}], "agreement": {"margin": 0.1, "all methods": {"on_each_member's_sign": {"agree": 3, "disagree": 0}, "on_each_pair's_order": {"agree": 3, "disagree": 0}}, "RPBE against r²SCAN": {"on_each_member's_sign": {"agree": 3, "disagree": 0}, "on_each_pair's_order": {"agree": 3, "disagree": 0}, "mean_difference": -0.16, "mean_absolute_difference_as_percent_of_the_mean_size": 1.0, "mean_absolute_difference_in_changes_between_members_as_percent_of_their_mean_size": 5.0}, "PBEsol against r²SCAN": {"on_each_member's_sign": {"agree": 3, "disagree": 0}, "on_each_pair's_order": {"agree": 3, "disagree": 0}, "mean_difference": -0.23, "mean_absolute_difference_as_percent_of_the_mean_size": 1.5, "mean_absolute_difference_in_changes_between_members_as_percent_of_their_mean_size": 6.9}}}, {"quantity": "shift from free HfI4's Hf bonded to 4 I, in eV", "methods_and_checks": ["Plane-wave PAW DFT in VASP 6.6.1, as the difference of total energies with and without a core hole, corrected on a surface for the hole's periodic images. Each functional takes the same structure, which r²SCAN+rVV10 in our DFT code relaxed, mostly from a learned potential's proposal. Each element's binding energies are tied to one measured line, so the functionals' agreement on their size shows little, and it's their changes between members that test them. The runs have a frozen core, and on our test molecules r²SCAN's 2p shifts of Al, Si, P and S were on average 6 to 7% larger than all-electron PySCF's, by up to 0.6 eV, and some metals' were off by as large a share or more. A small shift whose initial- and final-state parts nearly cancel can be off by a larger one. A member with unlike atoms of an element gives the sort that its note names. Unless the quantity names an element, that atom can be of another element from one member to the next, as the one that binds comes first. Outside metals each face has its own zero, its vacuum level, so a change of binding energy between faces includes that of their potentials, and spectra wouldn't show it as it stands. Members can differ in their site and coverage, and their own records have the known errors."], "members": [{"member": "Mo(110), with half a layer of O in threefold hollows (2×1)", "note": "4f7/2 of Hf in HfI4, bonded to 4 I, and to 2 O of the surface; counted from free HfI4's Hf bonded to 4 I; its sort is unchecked against measurements", "r²SCAN": -2.07, "RPBE": -2.07, "PBEsol": -1.93}, {"member": "Ru(0001), with a quarter layer of O in hcp hollows (2×2)", "note": "4f7/2 of Hf in HfI4, bonded to 4 I, and to O and 2 Ru of the surface; counted from free HfI4's Hf bonded to 4 I; its own record has a doubt; its sort is unchecked against measurements", "r²SCAN": -2.49, "RPBE": -2.48, "PBEsol": -2.31}, {"member": "Ir(111), with a quarter layer of O in fcc hollows (2×2)", "note": "4f7/2 of Hf in HfI4, bonded to 4 I, and to O and 2 Ir of the surface; counted from free HfI4's Hf bonded to 4 I; its own record has a doubt; its sort is unchecked against measurements", "r²SCAN": -2.46, "RPBE": -2.46, "PBEsol": -2.29}], "agreement": {"margin": 0.1, "all methods": {"on_each_member's_sign": {"agree": 3, "disagree": 0}, "on_each_pair's_order": {"agree": 2, "disagree": 0, "too_close_to_tell": 1}}, "RPBE against r²SCAN": {"on_each_member's_sign": {"agree": 3, "disagree": 0}, "on_each_pair's_order": {"agree": 2, "disagree": 0, "too_close_to_tell": 1}, "mean_difference": 0.00333, "mean_absolute_difference_as_percent_of_the_mean_size": 0.1, "mean_absolute_difference_in_changes_between_members_as_percent_of_their_mean_size": 2.4}, "PBEsol against r²SCAN": {"on_each_member's_sign": {"agree": 3, "disagree": 0}, "on_each_pair's_order": {"agree": 2, "disagree": 0, "too_close_to_tell": 1}, "mean_difference": 0.163, "mean_absolute_difference_as_percent_of_the_mean_size": 7.0, "mean_absolute_difference_in_changes_between_members_as_percent_of_their_mean_size": 9.5}}}, {"quantity": "I 3d5/2 binding energy from the Fermi level, in eV", "methods_and_checks": ["Plane-wave PAW DFT in VASP 6.6.1, as the difference of total energies with and without a core hole, corrected on a surface for the hole's periodic images. Each functional takes the same structure, which r²SCAN+rVV10 in our DFT code relaxed, mostly from a learned potential's proposal. Each element's binding energies are tied to one measured line, so the functionals' agreement on their size shows little, and it's their changes between members that test them. The runs have a frozen core, and on our test molecules r²SCAN's 2p shifts of Al, Si, P and S were on average 6 to 7% larger than all-electron PySCF's, by up to 0.6 eV, and some metals' were off by as large a share or more. A small shift whose initial- and final-state parts nearly cancel can be off by a larger one. A member with unlike atoms of an element gives the sort that its note names. Unless the quantity names an element, that atom can be of another element from one member to the next, as the one that binds comes first. Outside metals each face has its own zero, its vacuum level, so a change of binding energy between faces includes that of their potentials, and spectra wouldn't show it as it stands. Members can differ in their site and coverage, and their own records have the known errors."], "members": [{"member": "Mo(110), with half a layer of O in threefold hollows (2×1)", "note": "3d5/2 of I in HfI4, bonded to Hf, and to 3 Mo of the surface; its sort is unchecked against measurements", "r²SCAN": 619.79, "RPBE": 619.86, "PBEsol": 619.87}, {"member": "Ru(0001), with a quarter layer of O in hcp hollows (2×2)", "note": "3d5/2 of I in HfI4, bonded to Hf, and to 3 Ru of the surface; its own record has a doubt; its sort is unchecked against measurements", "r²SCAN": 620.01, "RPBE": 620.08, "PBEsol": 620.08}, {"member": "Ir(111), with a quarter layer of O in fcc hollows (2×2)", "note": "3d5/2 of I in HfI4, bonded to Hf, and to 2 Ir of the surface; its own record has a doubt; its sort is unchecked against measurements", "r²SCAN": 619.39, "RPBE": 619.5, "PBEsol": 619.51}], "agreement": {"margin": 0.1, "all methods": {"on_each_member's_sign": {"agree": 3, "disagree": 0}, "on_each_pair's_order": {"agree": 3, "disagree": 0}}, "RPBE against r²SCAN": {"on_each_member's_sign": {"agree": 3, "disagree": 0}, "on_each_pair's_order": {"agree": 3, "disagree": 0}, "mean_difference": 0.0833, "mean_absolute_difference_as_percent_of_the_mean_size": 0.0, "mean_absolute_difference_in_changes_between_members_as_percent_of_their_mean_size": 6.5}, "PBEsol against r²SCAN": {"on_each_member's_sign": {"agree": 3, "disagree": 0}, "on_each_pair's_order": {"agree": 3, "disagree": 0}, "mean_difference": 0.09, "mean_absolute_difference_as_percent_of_the_mean_size": 0.0, "mean_absolute_difference_in_changes_between_members_as_percent_of_their_mean_size": 8.1}}}, {"quantity": "shift from free HfI4's I bonded to Hf, in eV", "methods_and_checks": ["Plane-wave PAW DFT in VASP 6.6.1, as the difference of total energies with and without a core hole, corrected on a surface for the hole's periodic images. Each functional takes the same structure, which r²SCAN+rVV10 in our DFT code relaxed, mostly from a learned potential's proposal. Each element's binding energies are tied to one measured line, so the functionals' agreement on their size shows little, and it's their changes between members that test them. The runs have a frozen core, and on our test molecules r²SCAN's 2p shifts of Al, Si, P and S were on average 6 to 7% larger than all-electron PySCF's, by up to 0.6 eV, and some metals' were off by as large a share or more. A small shift whose initial- and final-state parts nearly cancel can be off by a larger one. A member with unlike atoms of an element gives the sort that its note names. Unless the quantity names an element, that atom can be of another element from one member to the next, as the one that binds comes first. Outside metals each face has its own zero, its vacuum level, so a change of binding energy between faces includes that of their potentials, and spectra wouldn't show it as it stands. Members can differ in their site and coverage, and their own records have the known errors."], "members": [{"member": "Mo(110), with half a layer of O in threefold hollows (2×1)", "note": "3d5/2 of I in HfI4, bonded to Hf, and to 3 Mo of the surface; counted from free HfI4's I bonded to Hf; its sort is unchecked against measurements", "r²SCAN": -1.42, "RPBE": -1.47, "PBEsol": -1.3}, {"member": "Ru(0001), with a quarter layer of O in hcp hollows (2×2)", "note": "3d5/2 of I in HfI4, bonded to Hf, and to 3 Ru of the surface; counted from free HfI4's I bonded to Hf; its own record has a doubt; its sort is unchecked against measurements", "r²SCAN": -1.08, "RPBE": -1.13, "PBEsol": -0.93}, {"member": "Ir(111), with a quarter layer of O in fcc hollows (2×2)", "note": "3d5/2 of I in HfI4, bonded to Hf, and to 2 Ir of the surface; counted from free HfI4's I bonded to Hf; its own record has a doubt; its sort is unchecked against measurements", "r²SCAN": -1.2, "RPBE": -1.26, "PBEsol": -1.07}], "agreement": {"margin": 0.1, "all methods": {"on_each_member's_sign": {"agree": 3, "disagree": 0}, "on_each_pair's_order": {"agree": 3, "disagree": 0}}, "RPBE against r²SCAN": {"on_each_member's_sign": {"agree": 3, "disagree": 0}, "on_each_pair's_order": {"agree": 3, "disagree": 0}, "mean_difference": -0.0533, "mean_absolute_difference_as_percent_of_the_mean_size": 4.3, "mean_absolute_difference_in_changes_between_members_as_percent_of_their_mean_size": 2.9}, "PBEsol against r²SCAN": {"on_each_member's_sign": {"agree": 3, "disagree": 0}, "on_each_pair's_order": {"agree": 3, "disagree": 0}, "mean_difference": 0.133, "mean_absolute_difference_as_percent_of_the_mean_size": 10.8, "mean_absolute_difference_in_changes_between_members_as_percent_of_their_mean_size": 8.8}}}, {"quantity": "shift from the substrate's own line, of a surface atom that the species has changed, in eV", "methods_and_checks": ["Plane-wave PAW DFT in VASP 6.6.1, as the difference of total energies with and without a core hole, corrected on a surface for the hole's periodic images. Each functional takes the same structure, which r²SCAN+rVV10 in our DFT code relaxed, mostly from a learned potential's proposal. Each element's binding energies are tied to one measured line, so the functionals' agreement on their size shows little, and it's their changes between members that test them. The runs have a frozen core, and on our test molecules r²SCAN's 2p shifts of Al, Si, P and S were on average 6 to 7% larger than all-electron PySCF's, by up to 0.6 eV, and some metals' were off by as large a share or more. A small shift whose initial- and final-state parts nearly cancel can be off by a larger one. A member with unlike atoms of an element gives the sort that its note names. Unless the quantity names an element, that atom can be of another element from one member to the next, as the one that binds comes first. Outside metals each face has its own zero, its vacuum level, so a change of binding energy between faces includes that of their potentials, and spectra wouldn't show it as it stands. Members can differ in their site and coverage, and their own records have the known errors."], "members": [{"member": "Mo(110), with half a layer of O in threefold hollows (2×1)", "note": "3d5/2 of surface Mo bonded to O and 10 Mo, and to I of the species; its sort is unchecked against measurements", "r²SCAN": 0.13, "RPBE": 0.09, "PBEsol": 0.09}, {"member": "Ru(0001), with a quarter layer of O in hcp hollows (2×2)", "note": "3d5/2 of surface Ru bonded to 9 Ru, and to I of the species; its own record has a doubt; its sort is unchecked against measurements", "r²SCAN": -0.43, "RPBE": -0.4, "PBEsol": -0.37}, {"member": "Ir(111), with a quarter layer of O in fcc hollows (2×2)", "note": "4f7/2 of surface Ir bonded to 9 Ir, and to I of the species; its own record has a doubt; its sort is unchecked against measurements", "r²SCAN": -0.45, "RPBE": -0.44, "PBEsol": -0.43}], "agreement": {"margin": 0.1, "all methods": {"on_each_member's_sign": {"agree": 2, "disagree": 0, "too_close_to_tell": 1}, "on_each_pair's_order": {"agree": 2, "disagree": 0, "too_close_to_tell": 1}}, "RPBE against r²SCAN": {"on_each_member's_sign": {"agree": 2, "disagree": 0, "too_close_to_tell": 1}, "on_each_pair's_order": {"agree": 2, "disagree": 0, "too_close_to_tell": 1}, "mean_difference": 0.0, "mean_absolute_difference_as_percent_of_the_mean_size": 7.9, "mean_absolute_difference_in_changes_between_members_as_percent_of_their_mean_size": 12.1}, "PBEsol against r²SCAN": {"on_each_member's_sign": {"agree": 2, "disagree": 0, "too_close_to_tell": 1}, "on_each_pair's_order": {"agree": 2, "disagree": 0, "too_close_to_tell": 1}, "mean_difference": 0.0133, "mean_absolute_difference_as_percent_of_the_mean_size": 11.9, "mean_absolute_difference_in_changes_between_members_as_percent_of_their_mean_size": 17.2}}}]}